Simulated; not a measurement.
{"formula": "AgCuGa2Se4", "space_group": "I-4", "property": "point defect", "of": {"defect": "N on Se's site"}, "method": {"name": "DD-RSH-CAM supercell at one k-point, with the atoms held where r²SCAN left them after a search in PBEsol, and corrected for its size", "program": "VASP 6.6.1, with our DFT code for the band gap and the permittivities, and pydefect 0.10.1 for the correction", "known_error": "Four deep acceptors' levels were 0.4 to 1.2 eV deeper than measured."}, "notes": ["Charges from +1 to −1 were calculated, in a supercell of 48 atoms whose images lie 10.7 Å apart. There, at one mean-value k-point, away from Γ, VASP relaxed ten defect structures with PBEsol, and then, with r²SCAN, the best at each charge that the defect held. A relaxation stops, often at its first step in the second functional, once it is predicted to gain under 4 meV more in the first or 8 meV in the second, and that gain is counted. One that runs out of steps may have up to 50 meV left. The size correction (after Kumagai and Oba) uses a static permittivity of 11.4 to 11.9 by axis.", "Only the nearest neighbours are listed, so longer bonds may be left out.", "The remaining notes are on the crystal's structure and ground state.", "r²SCAN puts Cu's and Ag's filled d levels too high, so such a compound's gap is typically 0.6 to 1.1 eV too narrow, and can close."], "caution": "Some of these results are doubtful; see the notes after them.", "structure": {"cell": {"a": 5.785, "c": 11.144}, "sites": [["Ag", "2a", 0, 0, 0], ["Cu", "2c", 0, 0.5, 0.25], ["Ga", "2b", 0, 0, 0.5], ["Ga", "2d", 0, 0.5, 0.75], ["Se", "8g", 0.2352, 0.2361, 0.3682]], "relaxed_in": "r²SCAN", "starting_structure": "a calculated one from the Materials Project"}, "values": {"host_band_gap_eV": 1.82, "stable_charges": [0, -1], "transition_levels": [{"charges": "0/-1", "above_valence_band_eV": 0.99, "below_conduction_band_eV": 0.83}]}, "ground_state": {"method": "r²SCAN", "program": "our DFT code", "energy_above_hull_meV_per_atom": 11, "magnetic_order": "none"}, "notes_on_the_results": {"notes": ["VASP then ran DD-RSH-CAM on two of the defect's structures and on the perfect cell, with the atoms held. Those are the states that were stable in r²SCAN or might become so, and the hybrid hasn't tested any other charge. The valence-band top is the perfect cell's highest level, moved by r²SCAN's step from its k-point to the true top, and the gap of 1.8 eV is DD-RSH-CAM's by our DFT code. DD-RSH-CAM's share of exact exchange falls from 100% at short range to 11% at long range, which is the inverse of the crystal's electronic permittivity, and is half way between at 0.4 Å. In our tests DD-RSH-CAM gives Cu₂O its measured gap, but makes those of CuCl, CuBr and CuI 0.5 to 0.8 eV too wide.", "As the Fermi level rises through the gap, the defect's charge goes from 0 to −1. (0/−1) lies 0.99 eV above the valence-band top and 0.83 eV below the conduction-band bottom. No positive state was found to be stable in the gap.", "Counting from the valence-band top, the study from r²SCAN's energies, in HSE06's gap of 1.3 eV, has (0/−1) shallow, about 0.05 eV from the valence-band top by a hydrogen-like model.", "At a charge of −1, it has 2 Ga at 1.90 Å, 1 Cu at 1.96 Å and 1 Ag at 2.25 Å, where Se had 2 Ga at 2.43 Å, 1 Cu at 2.43 Å and 1 Ag at 2.61 Å, and lies 0.3 Å off the site. At a charge of 0, with one unpaired electron and 89% of the atoms' spin on one Cu, it has 2 Ga at 1.91 Å, 1 Cu at 1.96 Å and 1 Ag at 2.25 Å, where Se had 2 Ga at 2.43 Å, 1 Cu at 2.43 Å and 1 Ag at 2.61 Å, and lies 0.3 Å off the site.", "At a charge of −1, DD-RSH-CAM leaves a force of 0.8 eV/Å, net of any in the perfect cell, on an atom, so that state might gain up to some tenths of an eV by relaxing."]}, "run_times": {"this_property": ["Our DFT code, r²SCAN DFPT permittivity and Born charges with their ground state (8 atoms, 200 k-points, further k-points of its own for the field's response): 6.6 min on 4 vCPUs (Intel Xeon 6975P-C).", "Our DFT code, RPA@r²SCAN dielectric matrix at one q-point with its ground state (8 atoms, 4 k-points, 778 empty bands, 150 eV screening cutoff): 20 s on 16 vCPUs (Intel Xeon).", "Our DFT code, DD-RSH-CAM single point (8 atoms, 75 k-points): 59 s on 16 vCPUs (Intel Xeon).", "Our DFT code, DD-RSH-CAM's screened stand-in single point with band energies (8 atoms, 75 k-points, bands at 1 k-point): 42 s on 16 vCPUs (AMD EPYC).", "Our DFT code, r²SCAN single point (8 atoms, 4×4×4 k-mesh): 13 s on 4 vCPUs (Intel Xeon).", "Our DFT code, HSE06 single point with band energies (8 atoms, 75 k-points, bands at 1 k-point): 63 s on 16 vCPUs (Intel Xeon).", "Our DFT code, r²SCAN single point with band energies (8 atoms, 5×5×5 k-mesh, bands at 4 k-points): 13 s on 4 vCPUs (Intel Xeon).", "Our DFT code, r²SCAN DFPT Γ-point phonons, permittivity and Born charges with their ground state (8 atoms, 200 k-points, further k-points of its own for the field's response): 2.5 min on 16 vCPUs (AMD EPYC).", "pydefect, finite-size charge corrections, 11 runs: 1 to 3 s each on 4 vCPUs, summing to 23 s.", "Its runs, timed or not, include those on the perfect crystal, and the semilocal search for the defect's structures."]}}